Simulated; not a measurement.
{"formula": "Hf2Ti3Si4", "space_group": "P2_1/c", "property": "orbital make-up of the electronic states", "method": {"name": "r²SCAN, with Löwdin's projections of the states", "program": "our DFT code", "known_error": "In our tests on 61 crystals, our DFT code and VASP agreed within 0.05 eV on a centre and 1 point on a share nine times in ten, but another choice of orbitals often changes a share by 10 to 60% of itself, and typically moves a centre by 0.1 eV, or by 0.3 for an early metal's d and 0.7 for a metal's p."}, "notes": ["Our DFT code projects the states on free atoms' orbitals, made orthogonal by Löwdin's method, and our own script averages over energy, so counts and shares are approximate.", "A shell's centre is the mean energy of the middle 80% of its filled states, over all its element's atoms, and its marks are the means around their 10% and 90% points. Its count includes its share of the bonds, so a formally empty shell has one too.", "Energies are from the Fermi level, and states are counted down to −17 eV. A shell may have gaps between its marks, so its centre is a mean and needn't be a level. Weight in a distant band can pull a mark far out, and the centre too.", "Densities of states are of both spins, and are converged to about 5%, except beside narrow peaks and in dips. Those at the Fermi level are averaged over about 0.1 eV, so beside a steep edge they take in its tail.", "The rest of the states lies in shells that aren't named, such as most elements' outer s, or in no orbital, as between the atoms. Most metals' empty p shells aren't projected on, so their neighbours' counts and shares take in part of that weight.", "These states are calculated without spin–orbit coupling, which would split Hf 5d."], "values": {"filled_shells": {"Hf 5d": {"electrons_per_atom": 3.2, "centre_eV": -2.36, "lower_mark_eV": -6.7, "upper_mark_eV": -0.4}, "Ti 3d": {"electrons_per_atom": 3.0, "centre_eV": -1.6, "lower_mark_eV": -5.0, "upper_mark_eV": -0.2}, "Si 3p": {"electrons_per_atom": 3.0, "centre_eV": -3.21, "lower_mark_eV": -6.4, "upper_mark_eV": -1.5}}, "states_at_the_fermi_level_per_eV_per_atom": 0.53, "mean_states_per_eV_per_atom_in_ranges_from_the_fermi_level": {"−1.5 to 0 eV": 0.64, "−0.3 to 0 eV": 0.72, "0 to 0.3 eV": 0.43, "0 to 1.5 eV": 0.39}, "shares_at_the_fermi_level_percent": {"Ti 3d": 59, "Hf 5d": 26, "Si 3p": 8, "the rest": 7}, "states_at_the_fermi_level_per_eV_per_atom_of_its_element": {"Hf 5d": 0.63, "Ti 3d": 0.93, "Si 3p": 0.091}}, "structure": {"cell": {"a": 6.78, "b": 6.775, "c": 6.593, "beta": 109.1}, "sites": [["Hf", "4e", 0.309, 0.1721, 0.4355], ["Ti", "2a", 0, 0, 0], ["Ti", "4e", 0.249, 0.6783, 0.2545], ["Si", "4e", 0.0084, 0.1256, 0.6307], ["Si", "4e", 0.4219, 0.5346, 0.6416]], "relaxed_in": "r²SCAN", "starting_structure": "a calculated one from the Alexandria database"}, "ground_state": {"method": "r²SCAN", "program": "our DFT code", "energy_above_hull_meV_per_atom": 0, "magnetic_order": "none"}, "notes_on_the_results": {"notes": ["Within 1.5 eV of the Fermi level the density of states, per eV and atom and averaged over about 0.1 eV, is highest (0.85) at −0.45 eV. It stays above half of that from −1.18 to +0.13 eV. Within 1.5 eV of the Fermi level it is lowest (0.18) at +0.65 eV."]}, "run_times": {"this_property": ["Our DFT code, r²SCAN single point with density of states (18 atoms, 6×6×6 k-mesh, 1,100-point k-mesh for the density of states): 76 s on 16 vCPUs (AMD EPYC)."]}}